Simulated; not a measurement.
{"formula": "CsCuZnF6", "space_group": "P312", "property": "refractive index and optical absorption", "method": {"name": "r²SCAN by independent particles, moved to HSE06's gap, without excitons, local fields, phonons or spin–orbit coupling", "program": "dft", "known_error": "We have no test on magnets, and in our tests on 54 other crystals with direct gaps over 1.2 eV, it missed the refractive index measured below the gap by 3% on average."}, "notes": ["In a magnet one shift for all transitions is crude, and those within an ion's own shell, which colour many such crystals, are missing.", "The onsets share the error of HSE06's gap. In our tests on 44 magnetic insulators of 3d metals, HSE06 missed the measured gap, mostly an edge of absorption, by 0.7 eV on average, and was usually too wide.", "The remaining notes are on the crystal's structure and ground state.", "r²SCAN can choose the wrong magnetic order, or give one to a crystal that really has none."], "caution": "Some of these results are doubtful; see the notes after them.", "values": {"refractive_index_at_long_wavelengths": 1.53, "electronic_permittivity": 2.33, "refractive_index_at_589_nm": 1.56, "refractive_index_at_589_nm_by_polarisation": {"across c": 1.57, "along c": 1.53}, "birefringence_at_long_wavelengths": 0.033, "birefringence_at_589_nm": 0.041, "abbe_number": 23, "onset_of_direct_absorption_at_1_per_μm_eV": 3.8, "onset_above_band_gap_eV": 0.02, "onset_of_direct_absorption_at_10_per_μm_eV": 3.89, "direct_absorption_at_589_nm_per_μm": 0, "efficiency_of_an_ideal_solar_cell_0.5_μm_thick_by_direct_absorption_percent": 0.3}, "structure": {"cell": {"a": 5.251, "c": 6.546}, "sites": [["Cs", "1a", 0, 0, 0], ["Cu", "1d", "1/3", "2/3", 0.5], ["Zn", "1f", "2/3", "1/3", 0.5], ["F", "6l", 0.0192, 0.3886, 0.6644]], "relaxed_in": "r²SCAN", "starting_structure": "a calculated one from the Alexandria database"}, "ground_state": {"method": "r²SCAN", "program": "dft", "energy_above_hull_meV_per_atom": 38, "magnetic_order": "antiferromagnetic"}, "notes_on_the_results": {"notes": ["Every transition is moved up by 1.87 eV, which makes the least direct gap 3.79 eV, as in HSE06. That is also its band gap, to within 0.02 eV.", "The transition across r²SCAN's least direct gap is forbidden or nearly so: its Kane energy 2|p|²/m is under 0.01 eV. No transition at that point up to 3.0 eV higher has a mean Kane energy of 1 eV.", "The polarisations' onsets lie close together: their spread, from where one reaches 1 per μm to where all do, is 0.07 eV.", "Up to 11 eV, the mean ε₂, smoothed by 0.1 eV, has peaks of 0.60 at 4.0 eV, 2.0 at 5.3 eV, 2.0 at 5.8 eV and 0.72 at 7.3 eV.", "The order of its spins splits polarisations that the given structure makes alike, so the spread of the onsets is unsure, and the birefringence may owe something to that order.", "The remaining notes are on the crystal's structure and ground state.", "The crystal lies 38 meV per atom above another structure of this formula, one from our own calculations in space group Imma.", "Without a U, the gap in r²SCAN of a compound with moments on an open d shell can be several times too narrow."]}, "run_times": {"this_property": ["HSE06 single point with band energies (18 atoms, 24 k-points, bands at 8 k-points, spin-polarised): 53 s on 16 vCPUs (AMD EPYC).", "r²SCAN single point with independent-particle optics (18 atoms, 162 k-points, 145 bands, k·p interpolation between the k-points, spin-polarised): 2.8 min on 16 vCPUs (Intel Xeon).", "r²SCAN single point with independent-particle optics (18 atoms, 162 k-points, 1 k-point for the optics, 28 empty bands, spin-polarised): 76 s on 16 vCPUs (Intel Xeon).", "Together these used 79 vCPU-minutes."]}}